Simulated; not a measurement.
{"film": "amorphous In–Ga–Zn oxide (In:Ga:Zn = 1:3:2)", "defect": "an oxygen vacancy", "method": "Plane-wave PAW DFT in VASP 6.6.1, with the potentials In_d, Ga_d_GW, Zn, O and H, at 450 eV, in a periodic amorphous cell of about 72 metal atoms, made self-consistent at the one k-point (¼, ¼, ¼). Each run begins with a rough one in PBEsol, which in a charged cell gives a BRMIX warning, as it starts from neutral atoms. Every run is a single point at a structure that r²SCAN relaxed in our DFT code, in a cell that a learned potential had quenched. A defect's structure is a minimum from a search about one site. It needn't be the lowest there, nor its charge the stable one. The cell has one defect for about 100 O, and a uniform background cancels any charge. Its O are matched to the perfect film's by the least movement, which also names any vacant site, and a distance from the defect is from the nearest of that site and its H. r²SCAN and LAK are meta-GGAs, and HSE06 is a screened hybrid. A hyperfine coupling, as ESR or ENDOR sees it, is between the cell's one unpaired electron and a nucleus, with the atoms at rest, scalar relativity and no spin–orbit coupling. It has an isotropic (Fermi contact) part and a dipolar one, and its principal values include both. The core's polarisation is included for O, and left out for the metals. The nuclear g-factors are 5.586 for ¹H, −0.758 for ¹⁷O, 1.231 for ¹¹⁵In, 1.344 for ⁶⁹Ga and 0.350 for ⁶⁷Zn, from PySCF's table. An atom's spin is that within its own sphere, so the atoms' spins add up to less than one, and H's small sphere holds only about 37% of a neutral H atom's. The spread is the share of the atoms over which the spin lies, by the participation ratio of their spins' sizes. The pattern's standard deviation is that in field of all the ESR lines together, resolved splittings included, from the couplings of all the cell's In, Ga and H, taken as those isotopes, over all directions, at a g of 2 and in a much greater field. It isn't one line's width, and where one nucleus gives most of it, ESR may see separate lines. In, Ga and Zn count as bonded to O within 2.65, 2.35 and 2.5 Å, and to H within 2.45, 2.2 and 2.25, and H to O within 1.3.", "film's_making": "The film is modelled by 8 cubic, periodic and stoichiometric cells of 168 atoms, with no surface and no hydrogen of their own. A learned potential cooled each from a melt, at 10 K/ps from 1,900 to 700 K, at no pressure. r²SCAN relaxed the cells to zero pressure, though a cube keeps a shear stress of about 1 GPa, and aged them: it put a vacancy (neutral, and +2) or a proton at each O, or a hydride beside each metal atom, relaxed, undid that and relaxed again, and kept any form that was over 0.04 eV lower with no O–O or metal–metal bond. A wider search can still find lower ones. A sputtered or ALD film isn't made so, and its structure may differ.", "known_errors": "Such a form is almost never the stable one, and many sites have none. Of about 2,100, 99% lay over the mean of the two neighbouring charges in HSE06, and a neutral H atom by 1.7 to 3.2 eV. In eight small radicals in r²SCAN, each element's largest principal values were on average within 3% of those of PySCF with all electrons. In another, whose spin lies in a p orbital of O, r²SCAN's isotropic part there was 50% too large, and HSE06's 4%. At a Zn with spin in its d shell, the core's term that is left out can exceed the isotropic coupling. In six defects' cells in r²SCAN, four k-points moved the largest isotropic coupling by at most 3%, though in three the gap closed, so a larger cell, which wasn't tried, might not hold the electron so. LAK's and HSE06's values are at r²SCAN's structure, and would differ at their own. No second code has repeated a film.", "lab_check": "Against the largest principal values at ten nuclei, of interstitial Zn in ZnSe, H in CaF₂, muonium in MgO and the radicals ZnH, GaO and InO, HSE06's median miss was 5%, with eight within 30%, which passes our bars of 15% and three quarters. r²SCAN's was 5%, and LAK's 6%. But the only Ga and In among them, in GaO and InO, were 46 and 68% too small in HSE06, 30 and 44% in r²SCAN, and 10 and 12% in LAK. We found no measured coupling of a vacancy, or in a film.", "series": "Hyperfine couplings: oxygen vacancies in amorphous In–Ga–Zn oxide (In:Ga:Zn = 1:3:2)", "cell": {"name": "cell 6, site 122", "atoms_with_no_defect": "In12 Ga36 Zn24 O96", "side_Å": 12.77, "film's_density_g/cm³": 5.48}, "charge": "+1", "metals_about_the_vacant_site_in_the_perfect_film": "Ga2Zn2", "atoms_within_4_Å_of_the_defect_or_described_below,_by_their_numbers_in_this_cell,_xyz_in_Å": "the vacant site: 0.00 0.00 0.00; Zn 50: -1.17 -0.07 1.07; Ga 34: 1.50 0.85 0.35; O 84: -0.32 -1.04 -1.78; O 135: 0.30 -1.62 1.38; Ga 21: -0.01 -2.26 -0.40; Zn 60: -1.11 0.81 -1.92; O 81: -1.11 1.56 2.04; O 160: -2.79 -0.38 0.05; O 115: 2.76 -0.54 0.46; O 108: 1.70 2.17 -0.97; O 94: -1.99 2.35 -1.02; O 112: 1.84 2.15 1.67; Ga 13: -1.71 2.79 0.84; O 83: -2.01 -1.15 2.56; O 142: 0.20 1.25 -3.32; O 137: 1.59 -3.18 -0.56; O 120: -1.45 -3.30 -0.02; Zn 54: 0.39 1.69 3.18; Ga 24: 0.61 -1.28 -3.37; Ga 44: -0.37 -1.68 3.32; In 5: 2.37 -2.61 1.40; Zn 69: -2.81 -2.31 1.12; Zn 66: -3.31 -0.86 -1.77; O 88: 0.53 -0.16 3.89; Ga 42: 1.29 2.59 -2.70; Ga 23: 4.47 0.16 0.36", "about_this_form": ["A wider search in r²SCAN has since found a lower form at this site and charge."], "electrons": "one more than O²⁻, OH⁻, H⁻ and H₂ need", "spin's_spread": {"r²SCAN": 0.042, "LAK": 0.04, "HSE06": 0.037}, "atom_with_the_most_spin_in_its_sphere": {"r²SCAN": "Ga 34", "LAK": "Ga 34", "HSE06": "Ga 34"}, "nuclei,_which_are_any_H_and_the_atoms_with_the_most_spin_or_contact_density": [{"nucleus": "⁶⁹Ga of atom 34", "neighbours": "O at 1.87, 1.88 and 1.89 Å; nearest metal Zn at 2.90 Å", "from_the_defect_Å": 1.75, "in_the_perfect_film": "O at 1.84, 1.85, 1.87 and 1.87 Å; nearest metal Zn at 2.91 Å", "moved_from_there_Å": 0.1, "spin_in_s,_p_and_d": {"r²SCAN": "0.114 0.100 0.006", "LAK": "0.119 0.103 0.005", "HSE06": "0.118 0.104 0.008"}, "isotropic_coupling_MHz": {"r²SCAN": 2212, "LAK": 2331, "HSE06": 2275}, "principal_values_MHz": {"r²SCAN": [2147, 2151, 2338], "LAK": [2260, 2264, 2471], "HSE06": [2206, 2210, 2408]}}, {"nucleus": "¹⁷O of atom 81", "neighbours_(and_how_many_O_each_metal_has)": "Ga at 1.82 Å (4 O), Zn at 1.89 Å (4 O), Zn at 1.90 Å (4 O)", "from_the_defect_Å": 2.8, "in_the_perfect_film": "Ga at 1.85 Å (4 O), Zn at 1.90 Å (4 O), Zn at 1.91 Å (4 O)", "moved_from_there_Å": 0.3, "spin_in_s,_p_and_d": {"r²SCAN": "0.005 0.056 0.000", "LAK": "0.005 0.057 0.000", "HSE06": "0.005 0.054 0.000"}, "isotropic_coupling_MHz": {"r²SCAN": -39.9, "LAK": -41.9, "HSE06": -39.2}, "principal_values_MHz": {"r²SCAN": [-28.5, -28.7, -62.5], "LAK": [-31.1, -31.3, -63.2], "HSE06": [-28.1, -28.3, -61.4]}}, {"nucleus": "¹⁷O of atom 108", "neighbours_(and_how_many_O_each_metal_has)": "Ga at 1.84 Å (4 O), Ga at 1.88 Å (3 O), Zn at 2.00 Å (4 O)", "from_the_defect_Å": 2.92, "in_the_perfect_film": "Ga at 1.84 Å (4 O), Ga at 1.87 Å (4 O), Zn at 1.98 Å (4 O)", "moved_from_there_Å": 0.04, "spin_in_s,_p_and_d": {"r²SCAN": "0.006 0.052 0.000", "LAK": "0.007 0.056 0.000", "HSE06": "0.007 0.051 0.000"}, "isotropic_coupling_MHz": {"r²SCAN": -57.3, "LAK": -58.8, "HSE06": -57.5}, "principal_values_MHz": {"r²SCAN": [-46.7, -47.0, -78.3], "LAK": [-48.1, -48.2, -80.2], "HSE06": [-46.7, -47.2, -78.7]}}, {"nucleus": "⁶⁷Zn of atom 50", "neighbours": "O at 1.90, 1.94, 2.02 and 2.15 Å; nearest metal Zn at 2.78 Å", "from_the_defect_Å": 1.58, "in_the_perfect_film": "O at 1.89, 1.90, 1.95 and 1.98 Å; nearest metal Ga at 2.78 Å", "moved_from_there_Å": 0.52, "spin_in_s,_p_and_d": {"r²SCAN": "0.011 0.016 0.015", "LAK": "0.010 0.016 0.015", "HSE06": "0.013 0.018 0.013"}, "isotropic_coupling_MHz": {"r²SCAN": 51.1, "LAK": 44.6, "HSE06": 57.3}, "principal_values_MHz": {"r²SCAN": [45.1, 46.9, 61.4], "LAK": [38.4, 40.0, 55.6], "HSE06": [51.1, 52.8, 67.8]}}, {"nucleus": "⁶⁹Ga of atom 23", "neighbours": "O at 1.82, 1.84, 1.84 and 1.86 Å; nearest metal Zn at 2.99 Å", "from_the_defect_Å": 4.49, "in_the_perfect_film": "O at 1.82, 1.83, 1.83 and 1.86 Å; nearest metal Zn at 2.95 Å", "moved_from_there_Å": 0.02, "spin_in_s,_p_and_d": {"r²SCAN": "0.003 0.003 0.001", "LAK": "0.002 0.003 0.001", "HSE06": "0.002 0.003 0.001"}, "isotropic_coupling_MHz": {"r²SCAN": 49.4, "LAK": 43.5, "HSE06": 42.6}, "principal_values_MHz": {"r²SCAN": [47.2, 47.5, 53.5], "LAK": [41.2, 41.4, 47.9], "HSE06": [40.4, 40.7, 46.7]}}, {"nucleus": "¹¹⁵In of atom 5", "neighbours": "O at 2.05, 2.19, 2.20, 2.20, 2.29 and 2.31 Å; nearest metal Zn at 2.96 Å", "from_the_defect_Å": 3.79, "in_the_perfect_film": "O at 2.07, 2.16, 2.17, 2.20, 2.21 and 2.34 Å; nearest metal Zn at 2.98 Å", "moved_from_there_Å": 0.07, "spin_in_s,_p_and_d": {"r²SCAN": "0.002 0.000 0.001", "LAK": "0.001 0.000 0.001", "HSE06": "0.002 0.000 0.001"}, "isotropic_coupling_MHz": {"r²SCAN": 53.5, "LAK": 37.0, "HSE06": 43.9}, "principal_values_MHz": {"r²SCAN": [52.8, 52.8, 54.9], "LAK": [36.2, 36.2, 38.4], "HSE06": [42.9, 43.3, 45.5]}}], "ESR_pattern's_standard_deviation_mT": {"whole": {"r²SCAN": 88.8, "LAK": 93.4, "HSE06": 91.1}, "without_the_nucleus_that_adds_most": {"r²SCAN": 8.5, "LAK": 6.0, "HSE06": 6.3}}, "run_times": ["r²SCAN single point with spin, and hyperfine couplings, in VASP (167 atoms): 2,981 s on 16 vCPUs (Intel Xeon).", "LAK single point with spin, and hyperfine couplings, in VASP (167 atoms): 2,084 s on 16 vCPUs (Intel Xeon).", "HSE06 single point with spin, and hyperfine couplings, in VASP (167 atoms): 4,857 s on 32 vCPUs (AMD EPYC)."]}